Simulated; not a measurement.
{"formula": "Pd8PtGe2", "space_group": "C2/m", "property": "Bader charges", "method": {"name": "r²SCAN, with Bader's analysis of the density", "program": "our DFT code", "known_error": "In our tests on over 100 crystals, our DFT code's and VASP's mean charges of an element differed by 0.01 e in the median, and by about 0.3 e at most, in perchlorates, where our DFT code's match a calculation with all the electrons."}, "notes": ["Sites are numbered by element in the order of the structure's list, and are given only where an element's atoms differ by 0.05 e or more.", "A Bader charge is not an oxidation state: in a salt it's usually smaller, and in an alloy it also counts how the atoms share the space.", "Our own script averages the atoms' charges, and gives any maximum of the density on a bond between two like atoms of a non-metal or metalloid to those atoms.", "Electrons between the atoms, as in an electride, count as an atom's unless the density has a maximum there.", "The values leave out spin–orbit coupling."], "values": {"mean_charges_e": {"Pd": -0.11, "Pt": -0.29, "Ge": 0.58}, "charges_of_unlike_sites_e": {"Pd1": -0.14, "Pd2": -0.13, "Pd3": -0.1, "Pd4": -0.07}, "mean_basin_volumes_Å3": {"Pd": 15.3, "Pt": 18.0, "Ge": 12.3}}, "structure": {"cell": {"a": 13.974, "b": 4.01, "c": 6.406, "beta": 113.07}, "sites": [["Pd", "4i", 0.1013, 0, 0.4692], ["Pd", "4i", 0.1761, 0, 0.9347], ["Pd", "4i", 0.3343, 0, 0.7545], ["Pd", "4i", 0.4626, 0, 0.2585], ["Pt", "2a", 0, 0, 0], ["Ge", "4i", 0.299, 0, 0.3286]], "relaxed_in": "r²SCAN", "starting_structure": "a calculated one from the Alexandria database"}, "ground_state": {"method": "r²SCAN", "program": "our DFT code", "energy_above_hull_meV_per_atom": 35, "magnetic_order": "none"}, "run_times": {"this_property": ["Our DFT code, r²SCAN single point with Bader charges (11 atoms, 540 k-points): 19 s on 16 vCPUs (AMD EPYC)."]}}